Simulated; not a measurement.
{"material": "amorphous SiO₂/largely crystalline HfO₂ with an oxide layer of 50% Tb and 50% Ti", "family": "dipole layers between amorphous silica and largely crystalline hafnia", "design": {"dopant": "Tb", "codopant": "Ti", "share": 50}, "added_cations_1e14_per_cm2": {"Tb": 3.63, "Ti": 3.63}, "method": "Learned potentials made this structure. NEP89 quenched the two films, and PET-MAD relaxed them, and then, with every mass set to 25 u, melted the middle of the stack at 5000 K, held it at 3200 K for 4.5 ps, cooled it to 1400 K in 9 ps and then to 100 K, and relaxed it. r²SCAN in our DFT code at 500 eV (PAW, Γ point, dipole correction) then relaxed it for up to 12 steps, towards 0.12 eV/Å. Atoms tagged 0 stayed where the potentials put them, and those tagged 2 moved as one body. The undoped stacks' and crystalline oxides' values were calculated beforehand in our DFT code, with the same PAW files. A threshold shift is the vacuum step of a blank, which is the same stack with a layer of HfO₂, less this stack's. The learned potential is poor for open 4f shells, so it melted Y in place of Tb, and only the DFT relaxation tells the two apart. There Tb is trivalent, with its 4f electrons held in the core, so their levels are left out of the gap.", "check_against_measurements": "This method missed its check: for six elements, differences between mean shifts were 0.32 V off, where 0.25 was allowed and predicting no change gives 0.44. That supports a large change's direction, and not its size. The other quantities are unchecked. No measured shift was compared for Tb. Measured with Ti alone, in other stacks: about +0.25 V for 1 nm of its oxide (Maeng et al., Applied Physics Letters 96, 082905, 2010).", "limits": "There is no silicon channel, gate metal or fixed charge, and the layer was put at the interface by hand. The potentials have no explicit long-range electrostatics. PET-MAD's energies favour large dipoles more than r²SCAN's do, so it probably exaggerates differences between layers. The slab's free faces can set its gap. The melt's height is fixed by an assumed volume for each oxide, which the added thickness mostly repeats.", "note": "This is one small glass. Its step scatters from glass to glass by 0.6 to 1.2 V, depending on the layer, so only the mean of many is a prediction. A state's shares are as our DFT code divides it among the atoms, and another division would give other shares.", "caution": "Some of these results are doubtful; see the notes after them.", "zero_of_the_shifts": "The blank only adds HfO₂ to HfO₂, which should shift nothing, yet its vacuum step lies 0.26 ± 0.05 V from that of the stack with no layer, for an unknown cause. So the zero of these shifts is unsure by about that much, and those from the blank were mostly more negative than the measured ones. This layer's mean shift is negative from the blank and positive from the stack with no layer, so the calculation doesn't show which way it moves a threshold.", "threshold_shift_of_all_cells_V": {"mean": -0.234, "standard_error": 0.068, "cells": 128, "mean_from_the_stack_with_no_layer": 0.031}, "r2SCAN": {"vacuum_step_hafnia_less_silica_eV": -0.404, "slab_gap_eV": 3.88, "highest_filled_state_shares": {"Si": 0.0, "O": 0.95, "Hf": 0.05, "Ti": 0.0, "Tb": 0.0}, "lowest_empty_state_shares": {"Si": 0.0, "O": 0.21, "Hf": 0.04, "Ti": 0.73, "Tb": 0.02}, "threshold_shift_V": -0.969, "largest_force_left_eV_per_angstrom": 0.081, "dopants": {"Tb": {"effective_coordination_number": 4.89, "oxygen_bond_angstrom": 2.261, "share_of_its_oxygens_on_Si": 0.06, "share_of_its_oxygens_on_Hf": 0.71}, "Ti": {"effective_coordination_number": 4.41, "oxygen_bond_angstrom": 1.866, "share_of_its_oxygens_on_Si": 0.21, "share_of_its_oxygens_on_Hf": 0.58}}, "Si_O_Si_bridges": 45, "oxygens_on_one_Si": 6, "O_O_bonds": 0}, "structure_from_the_learned_potentials": {"cell_angstrom": [10.5, 10.5, 29.0], "elements": "Si Si Si O Si O Si O O O O Si Si Si Si O O Si O Si Si O O Si O Si O O Si O O Si O Si O Si Si O Si Si Si O O O O O O O O Si O O O O Si O O O O O O O O O O O O O O O O O O Hf Hf O O O O O O O O O Hf O O O O O O O O Hf O O O Hf O Hf O O Hf O Hf Hf Hf O O O Hf O O Hf Hf O O Hf O O Hf Hf O O O Hf Hf O O Hf Hf O Hf O O O O Hf Hf O O Hf O O O O Ti O O Tb O O O O O Tb O Tb O O O Ti Ti Tb O Ti", "tags": "1011110001110111010111011010011010000100011100000101010010010000010101112111121121112221222121112212112211222222221122221121211112112121121212211111111111111111111111", "positions_angstrom": [[3.158, 6.073, 11.338], [4.583, 10.281, 6.118], [6.015, 5.763, 11.032], [4.438, 2.519, 11.572], [7.632, 1.296, 12.04], [8.501, 3.809, 10.013], [7.96, 3.932, 8.503], [3.571, 0.845, 5.36], [2.392, 4.998, 7.622], [2.094, 2.08, 12.361], [5.995, 6.741, 9.728], [8.855, 6.149, 11.834], [2.43, 1.911, 5.877], [1.482, 1.579, 10.921], [5.49, 2.704, 10.376], [2.666, 1.114, 9.873], [4.439, 0.126, 7.72], [3.286, 3.19, 12.425], [9.932, 1.533, 7.376], [9.599, 3.426, 11.128], [9.654, 10.242, 10.811], [4.695, 6.127, 11.886], [4.771, 2.489, 8.898], [4.067, 2.445, 15.234], [5.916, 4.24, 10.493], [3.667, 1.329, 8.522], [3.15, 6.21, 9.726], [2.744, 3.464, 5.448], [8.448, 7.494, 6.674], [7.266, 5.839, 12.048], [3.852, 0.942, 14.714], [3.612, 7.319, 6.405], [2.305, 7.228, 12.03], [7.721, 10.218, 5.936], [0.664, 5.128, 5.756], [2.115, 6.365, 8.453], [6.062, 6.389, 8.143], [7.017, 0.737, 16.851], [2.249, 4.91, 5.997], [8.604, 1.15, 8.23], [9.87, 1.815, 5.772], [2.646, 4.58, 11.862], [10.098, 8.831, 10.223], [9.812, 4.799, 11.984], [9.361, 3.34, 5.435], [0.924, 1.578, 5.307], [7.606, 2.42, 8.045], [9.434, 7.773, 7.952], [8.337, 8.736, 5.634], [9.917, 7.446, 9.423], [4.711, 6.505, 7.283], [9.366, 7.294, 12.799], [7.852, 10.403, 7.549], [8.874, 6.576, 10.263], [9.651, 4.77, 6.178], [9.295, 4.494, 7.751], [0.733, 6.55, 9.235], [6.132, 10.405, 5.591], [3.072, 6.178, 5.348], [10.062, 5.789, 15.031], [4.128, 8.732, 5.818], [7.008, 7.414, 7.368], [8.808, 6.131, 5.844], [6.715, 4.896, 8.133], [2.352, 7.602, 7.414], [6.793, 1.398, 13.387], [8.712, 0.802, 5.193], [0.535, 0.351, 11.445], [2.51, 1.845, 7.504], [9.165, 0.769, 9.664], [2.669, 6.368, 14.74], [0.483, 2.811, 10.487], [8.557, 1.721, 23.734], [3.13, 6.894, 19.621], [4.207, 10.0, 16.055], [2.896, 8.728, 16.807], [1.359, 0.435, 16.452], [8.526, 3.472, 21.779], [6.769, 6.139, 19.441], [8.659, 0.202, 15.043], [0.872, 8.707, 23.807], [1.6, 9.96, 19.243], [4.106, 8.702, 20.058], [4.445, 5.268, 20.169], [4.681, 5.21, 22.264], [8.56, 8.714, 23.743], [8.524, 10.461, 21.787], [1.324, 4.612, 16.89], [5.801, 3.463, 21.967], [3.311, 1.714, 23.746], [8.529, 6.972, 21.778], [7.213, 3.78, 18.194], [0.556, 6.966, 21.978], [3.286, 3.484, 19.715], [4.67, 3.594, 18.262], [9.571, 5.192, 20.11], [3.312, 8.705, 23.734], [7.27, 6.963, 23.36], [1.955, 5.053, 19.734], [9.937, 5.218, 22.265], [4.426, 0.481, 17.868], [10.022, 3.43, 18.11], [7.265, 3.467, 23.36], [3.277, 6.943, 21.786], [8.438, 7.132, 19.564], [3.372, 0.056, 19.616], [9.937, 8.713, 22.277], [3.271, 10.466, 21.789], [3.272, 3.454, 21.78], [3.31, 5.201, 23.74], [9.937, 1.715, 22.272], [0.87, 1.716, 23.802], [0.867, 5.215, 23.798], [7.268, 10.465, 23.368], [0.996, 9.197, 17.535], [2.954, 2.902, 16.276], [0.549, 3.465, 21.981], [2.021, 10.461, 23.377], [6.121, 8.711, 23.791], [0.55, 10.462, 21.994], [5.914, 1.954, 18.097], [8.665, 3.259, 19.589], [6.116, 5.214, 23.789], [2.139, 2.104, 18.891], [8.557, 5.222, 23.731], [0.444, 5.424, 18.44], [1.159, 2.408, 17.109], [4.193, 6.483, 17.994], [9.2, 6.36, 17.863], [2.02, 6.957, 23.371], [8.006, 9.326, 16.583], [9.653, 8.699, 20.206], [4.68, 1.715, 22.27], [9.776, 1.666, 20.182], [6.118, 1.72, 23.793], [4.518, 1.76, 20.153], [1.381, 7.275, 18.546], [4.688, 8.709, 22.267], [8.751, 10.449, 19.575], [5.796, 10.464, 21.983], [9.619, 10.404, 17.838], [2.021, 3.461, 23.368], [5.802, 6.959, 21.969], [7.66, 8.821, 18.584], [8.22, 3.144, 15.32], [5.836, 8.887, 16.198], [7.354, 1.672, 15.172], [5.57, 2.519, 15.858], [0.519, 2.55, 15.117], [8.186, 5.117, 16.273], [8.91, 2.334, 12.107], [3.703, 3.488, 13.958], [8.007, 7.532, 15.339], [8.411, 10.336, 11.861], [10.032, 8.592, 16.226], [1.374, 4.536, 14.78], [6.098, 5.622, 16.571], [0.253, 0.468, 14.558], [0.816, 8.766, 14.051], [7.332, 1.512, 19.462], [6.683, 1.653, 10.731], [2.388, 7.884, 13.764], [9.677, 7.503, 14.654], [4.537, 7.015, 15.924], [3.864, 8.697, 14.339], [5.652, 5.246, 18.367]]}, "structure_after_r2SCAN": {"cell_angstrom": [10.5, 10.5, 29.0], "elements": "Si Si Si O Si O Si O O O O Si Si Si Si O O Si O Si Si O O Si O Si O O Si O O Si O Si O Si Si O Si Si Si O O O O O O O O Si O O O O Si O O O O O O O O O O O O O O O O O O Hf Hf O O O O O O O O O Hf O O O O O O O O Hf O O O Hf O Hf O O Hf O Hf Hf Hf O O O Hf O O Hf Hf O O Hf O O Hf Hf O O O Hf Hf O O Hf Hf O Hf O O O O Hf Hf O O Hf O O O O Ti O O Tb O O O O O Tb O Tb O O O Ti Ti Tb O Ti", "tags": "1011110001110111010111011010011010000100011100000101010010010000010101112111121121112221222121112212112211222222221122221121211112112121121212211111111111111111111111", "positions_angstrom": [[3.132, 6.101, 11.315], [4.583, 10.281, 6.118], [5.972, 5.77, 11.026], [4.407, 2.508, 11.59], [7.586, 1.302, 12.044], [8.466, 3.821, 10.021], [7.96, 3.932, 8.503], [3.571, 0.845, 5.36], [2.392, 4.998, 7.622], [2.034, 2.126, 12.325], [5.992, 6.75, 9.722], [8.816, 6.135, 11.836], [2.43, 1.911, 5.877], [1.448, 1.586, 10.899], [5.455, 2.706, 10.394], [2.647, 1.121, 9.86], [4.439, 0.126, 7.72], [3.233, 3.215, 12.393], [9.932, 1.533, 7.376], [9.563, 3.424, 11.13], [9.626, 10.238, 10.818], [4.664, 6.181, 11.876], [4.771, 2.489, 8.898], [3.839, 2.465, 15.221], [5.845, 4.253, 10.485], [3.667, 1.329, 8.522], [3.162, 6.251, 9.703], [2.744, 3.464, 5.448], [8.448, 7.494, 6.674], [7.232, 5.808, 12.028], [3.566, 0.968, 14.71], [3.612, 7.319, 6.405], [2.24, 7.234, 11.99], [7.721, 10.218, 5.936], [0.664, 5.128, 5.756], [2.115, 6.365, 8.453], [6.062, 6.389, 8.143], [6.839, 0.773, 16.88], [2.249, 4.91, 5.997], [8.604, 1.15, 8.23], [9.87, 1.815, 5.772], [2.644, 4.592, 11.765], [10.07, 8.825, 10.231], [9.783, 4.793, 11.996], [9.361, 3.34, 5.435], [0.924, 1.578, 5.307], [7.606, 2.42, 8.045], [9.434, 7.773, 7.952], [8.337, 8.736, 5.634], [9.909, 7.439, 9.429], [4.711, 6.505, 7.283], [9.269, 7.286, 12.821], [7.852, 10.403, 7.549], [8.871, 6.563, 10.265], [9.651, 4.77, 6.178], [9.295, 4.494, 7.751], [0.726, 6.545, 9.225], [6.132, 10.405, 5.591], [3.072, 6.178, 5.348], [9.896, 5.793, 15.083], [4.128, 8.732, 5.818], [7.008, 7.414, 7.368], [8.808, 6.131, 5.844], [6.715, 4.896, 8.133], [2.352, 7.602, 7.414], [6.7, 1.403, 13.359], [8.712, 0.802, 5.193], [0.517, 0.348, 11.417], [2.51, 1.845, 7.504], [9.136, 0.754, 9.664], [2.514, 6.38, 14.729], [0.427, 2.803, 10.458], [8.319, 1.748, 23.752], [2.937, 6.91, 19.637], [3.976, 10.03, 16.047], [2.697, 8.744, 16.811], [1.203, 0.453, 16.509], [8.289, 3.498, 21.797], [6.554, 6.182, 19.425], [8.447, 0.228, 15.067], [0.634, 8.734, 23.825], [1.412, 10.001, 19.26], [3.909, 8.718, 20.069], [4.243, 5.278, 20.173], [4.444, 5.236, 22.282], [8.323, 8.74, 23.761], [8.286, 10.487, 21.805], [1.09, 4.621, 16.949], [5.563, 3.489, 21.985], [3.073, 1.74, 23.764], [8.292, 6.998, 21.796], [6.974, 3.8, 18.234], [0.319, 6.992, 21.996], [3.069, 3.507, 19.727], [4.428, 3.609, 18.246], [9.337, 5.218, 20.127], [3.075, 8.731, 23.752], [7.033, 6.989, 23.378], [1.747, 5.088, 19.782], [9.699, 5.244, 22.283], [4.224, 0.493, 17.871], [9.756, 3.47, 18.114], [7.028, 3.494, 23.378], [3.04, 6.97, 21.804], [8.215, 7.166, 19.588], [3.19, 0.062, 19.63], [9.699, 8.739, 22.295], [3.034, 10.493, 21.807], [3.034, 3.48, 21.798], [3.073, 5.227, 23.758], [9.7, 1.742, 22.29], [0.632, 1.742, 23.82], [0.63, 5.242, 23.816], [7.031, 10.491, 23.386], [0.805, 9.199, 17.58], [2.684, 2.987, 16.192], [0.311, 3.492, 21.999], [1.784, 10.487, 23.395], [5.884, 8.737, 23.809], [0.312, 10.489, 22.012], [5.697, 1.975, 18.111], [8.426, 3.276, 19.621], [5.878, 5.24, 23.807], [1.915, 2.158, 18.877], [8.32, 5.248, 23.749], [0.242, 5.45, 18.504], [0.901, 2.428, 17.136], [3.98, 6.498, 17.996], [9.042, 6.444, 17.901], [1.783, 6.983, 23.389], [7.798, 9.364, 16.59], [9.442, 8.727, 20.218], [4.442, 1.741, 22.288], [9.554, 1.7, 20.194], [5.88, 1.746, 23.811], [4.294, 1.789, 20.161], [1.189, 7.3, 18.577], [4.451, 8.735, 22.285], [8.546, 10.478, 19.589], [5.558, 10.49, 22.001], [9.441, 10.444, 17.86], [1.783, 3.488, 23.386], [5.565, 6.986, 21.987], [7.462, 8.862, 18.586], [7.983, 3.163, 15.34], [5.644, 8.957, 16.189], [7.147, 1.68, 15.182], [5.329, 2.479, 15.871], [0.268, 2.535, 15.159], [8.018, 5.115, 16.358], [8.862, 2.341, 12.111], [3.599, 3.522, 13.937], [7.837, 7.522, 15.389], [8.388, 10.348, 11.875], [9.862, 8.694, 16.177], [1.244, 4.513, 14.838], [5.909, 5.624, 16.587], [0.072, 0.406, 14.636], [0.685, 8.743, 14.042], [7.115, 1.528, 19.47], [6.661, 1.665, 10.724], [2.249, 7.886, 13.736], [9.507, 7.495, 14.688], [4.377, 7.046, 15.923], [3.7, 8.725, 14.334], [5.428, 5.256, 18.375]]}, "notes_on_the_results": {"known_limit": "Where our DFT code holds a lanthanide's 4f shell in the core, it uses pslibrary's PAW files with an added f projector. That projector was set by agreement with VASP, so a repeat in VASP isn't wholly independent. "}, "run_times": ["melt and quench of 2 cells with the learned potential PET-MAD, 64 runs (166 atoms): 2,041 to 7,983 s each on 4 vCPUs (AMD EPYC, Intel Xeon).", "r²SCAN relaxation in our DFT code, 128 runs (166 atoms): 125 to 1,268 s each on 16 vCPUs (AMD EPYC, Intel Xeon).", "HSE06 single point in our DFT code, 4 runs (166 atoms): 578 to 921 s each on 16 vCPUs (AMD EPYC, Intel Xeon)."]}